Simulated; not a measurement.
{"material": "Al on InAlP₂(001)", "family": "semiconductors under one contact", "design": {"semiconductor": "InAlP2", "face": "(001)", "contact": "Al"}, "name": "Al on InAlP₂(001)", "semiconductor": "InAlP2", "semiconductor_face": "(001)", "contact": "Al", "contact_structure": "fcc", "contact_space_group": "Fm-3m", "spin": "none, so any magnetic order is left out", "terminating_element": null, "segregated_element": null, "method": "Periodic cells of alternating semiconductor and contact, each with two interfaces and its own orientation of the contact, which takes the strain. The learned potential PET-MAD chose each cell's endings and arrangement. Our DFT code then relaxed all but the semiconductor's middle in r²SCAN (PAW, 480 eV). A barrier joins r²SCAN's Fermi level to the bulk's HSE06 band edges through the electrostatic potential in that middle, with spin–orbit coupling in the valence edge. It and the interface energy are means of the cell's two interfaces. The interface energy is against the bulk semiconductor and the strained contact, whose strain energy is the learned potential's, at the chemical potentials given, which are in the middle of any range that is left free, and against the pure element for any added atoms. That with no reservoir has each cell at the potentials that favour it least, of those that the two crystals allow with the difference between the two mixed elements held as given. A relaxation has settled once its forces are under 0.12 eV/Å and the next step promises under 0.03 eV, or once they are under 0.35 eV/Å and two steps have gained under 0.03 eV.", "check_against_measurements": {"summary": "The calculated electron barriers were compared with 84 published values, for cleanly laid metals and a few silicides on 16 semiconductors, and their difference between two semiconductors under one contact was 0.42 eV off (root mean square), or 0.38 eV without two partly finished cases. Diamond, SiC, GaN and ZnO were then set aside, as their barriers had been 0.6 to 1.2 eV off in separate checks of changing the contact, and on the other eleven it was 0.30 eV off, against 0.58 eV for predicting none, with barriers that were 0.16 eV too low on average, and nearly 0.4 eV on ZnS, ZnTe and CdTe. The difference between two contacts on one III–V crystal was worse than predicting none, and so was that between two nitrides or other such compounds on Si or Ge. On Ge, counting a later comparison, six of the seven contacts that were calculated under 0.35 eV measure 0.49 to 0.60. The ordered alloys, InAs, GaSb, AlSb, AlP, BP, BAs, BeTe, CdSe, the polar faces of CdS, compound contacts on any of these but Si and Ge, hole barriers, interface energies and the effect of changing the face are unchecked.", "properties": {"electron barrier": {"bar": "missed, with an error in a change of 0.42 eV, against a bar of 0.40 and 1.50 for predicting no change, once two partly finished cases are counted", "least_change_taken_as_resolved": "0.45 eV"}}, "failed": {"a barrier's change between two contacts on one III–V crystal": "an error in a change of 0.22 eV, against a bar of 0.40 and 0.17 for predicting no change", "a barrier's change between two nitrides or other such compounds on Si or Ge": "an error in a change of 0.36 eV, against a bar of 0.40 and 0.26 for predicting no change"}}, "notes": ["every interface is clean and at 0 K; the search lets the outer 3 to 4 Å of each crystal mix, which for a reactive metal can take up most or all of the contact, as that may be only 11 Å thick", "the search is short and can miss the lowest arrangement, and the barriers have no image lowering or band bending", "the k-mesh is shifted to leave out the zone's centre, so states at a band's very edge aren't sampled; a negative barrier means that the Fermi level lies in the band, and its size is rough", "VASP supplied the band edges' small steps from the k-mesh to the true extrema, and the spin–orbit shift", "the two mixed elements' chemical potentials differ as the energies of formation of InP and AlP do, or as nearly as the contact allows", "InAlP₂ is an ordered crystal, which stands for the alloy with equal parts"], "caution": "Some of these results are doubtful; see the notes after them.", "electron_barrier_eV": 1.09, "hole_barrier_eV": 1.14, "hse06_band_gap_eV": 2.23, "interface_energy_J_per_m2": 0.8, "interface_energy_with_no_reservoir_J_per_m2": 0.8, "values_are": "means over the cells", "cells_without_a_result": 0, "barrier_standard_error_eV": 0.07, "barrier_standard_error_is": "from the 0.14 eV by which such a contact's cells usually scatter", "chemical_potentials_against_the_elements_eV": {"In": 0.0, "Al": 0.0, "P": -1.1}, "cells": [{"contact_face": "(100)", "contact_strains_percent": [0.5, 0.5], "area_angstrom2": 64.4, "formula": "Al70In21P32", "electron_barrier_eV": 1.14, "hole_barrier_eV": 1.1, "interface_energy_J_per_m2": 0.78, "rough_electron_barriers_at_the_semiconductors_upper_and_lower_faces_from_the_field_in_its_middle_eV": [1.19, 1.08], "k_mesh": [4, 4, 1], "largest_force_eV_per_angstrom": 0.019, "relaxation_settled": true, "thickest_mixed_layer_angstrom": 0.0, "contact_atoms": 53, "contact_atoms_over_3.6_angstrom_from_the_semiconductors": 33, "structure_from_the_learned_potential": {"lattice_angstrom": [[8.024, 0.0, 0.0], [0.0, 8.024, 0.0], [2.108, 2.023, 39.204]], "species": ["Al", "Al", "Al", "Al", "Al", "Al", "Al", "Al", "Al", "Al", "Al", "Al", "Al", "In", "In", "Al", "In", "In", "In", "P", "P", "P", "P", "Al", "Al", "Al", "Al", "P", "P", "P", "P", "In", "In", "In", "In", "P", "P", "P", "P", "Al", "Al", "Al", "Al", "P", "P", "P", "P", "In", "In", "In", "In", "P", "P", "P", "P", "Al", "Al", "Al", "Al", "P", "P", "P", "P", "In", "In", "In", "In", "P", "P", "P", "P", "Al", "Al", "Al", "Al", "P", "P", "P", "P", "In", "In", "In", "In", "Al", "Al", "Al", "Al", "Al", "Al", "Al", "Al", "Al", "Al", "Al", "Al", "Al", "Al", "Al", "Al", "Al", "Al", "Al", "Al", "Al", "Al", "Al", "Al", "Al", "Al", "Al", "Al", "Al", "Al", "Al", "Al", "Al", "Al", "Al", "Al", "Al", "Al", "Al", "Al"], "cartesian_positions_angstrom": [[5.908, 6.032, -14.084], [1.902, 6.021, -14.07], [3.915, 8.01, -14.08], [1.851, 2.015, -14.056], [5.948, 2.007, -14.024], [3.906, 4.04, -14.01], [7.896, 3.981, -13.964], [7.896, 0.086, -13.972], [3.908, 1.95, -12.204], [3.943, 6.075, -12.118], [7.884, 6.096, -12.128], [1.904, 8.027, -12.105], [5.907, 7.992, -11.993], [1.816, 3.957, -11.698], [5.952, 3.981, -11.614], [6.018, 6.29, -9.839], [2.029, 1.675, -9.816], [5.995, 1.661, -9.815], [2.008, 6.346, -9.817], [7.923, 6.071, -8.347], [4.124, 6.056, -8.34], [8.022, 2.0, -8.285], [4.014, 1.972, -8.238], [8.013, 4.045, -7.035], [4.029, 4.035, -7.025], [8.011, 0.01, -6.97], [4.03, 8.009, -6.948], [6.026, 0.0, -5.667], [6.024, 4.013, -5.71], [2.004, -0.013, -5.693], [2.007, 4.026, -5.735], [6.018, 6.018, -4.14], [6.018, 2.006, -4.14], [2.006, 6.018, -4.14], [2.006, 2.006, -4.14], [0.0, 6.018, -2.588], [0.0, 2.006, -2.588], [4.012, 6.018, -2.588], [4.012, 2.006, -2.588], [0.0, 0.0, -1.294], [8.024, 4.012, -1.294], [4.012, 8.024, -1.294], [4.012, 4.012, -1.294], [6.018, 0.0, 0.0], [6.018, 4.012, 0.0], [2.006, 0.0, 0.0], [2.006, 4.012, 0.0], [6.018, 6.018, 1.552], [6.018, 2.006, 1.552], [2.006, 6.018, 1.552], [2.006, 2.006, 1.552], [0.0, 6.018, 3.104], [0.0, 2.006, 3.104], [4.012, 6.018, 3.104], [4.012, 2.006, 3.104], [0.0, 0.0, 4.398], [8.024, 4.012, 4.398], [4.012, 8.024, 4.398], [4.012, 4.012, 4.398], [6.018, -0.007, 5.695], [6.018, 4.006, 5.695], [2.006, -0.007, 5.694], [2.006, 4.006, 5.694], [2.002, 6.012, 7.246], [6.014, 6.012, 7.247], [2.002, 2.0, 7.245], [6.014, 2.0, 7.247], [4.008, 6.007, 8.807], [8.022, 1.995, 8.806], [4.008, 1.995, 8.806], [8.022, 6.006, 8.807], [4.011, 8.013, 10.1], [8.021, 8.013, 10.1], [8.022, 4.0, 10.1], [4.011, 4.0, 10.1], [2.005, 3.997, 11.397], [2.005, 8.009, 11.397], [6.016, 8.008, 11.399], [6.016, 3.997, 11.399], [1.998, 1.994, 13.026], [1.998, 6.006, 13.026], [6.01, 1.994, 13.027], [6.01, 6.006, 13.027], [4.002, 2.033, 15.121], [4.001, 6.045, 15.121], [8.013, 2.033, 15.121], [8.014, 6.045, 15.121], [1.997, 4.035, 15.292], [6.01, 4.035, 15.294], [1.998, 0.023, 15.296], [6.009, 0.022, 15.291], [8.017, 4.041, 17.17], [4.005, 0.03, 17.17], [8.014, 0.03, 17.169], [4.002, 4.041, 17.168], [1.996, 6.041, 17.217], [6.008, 6.045, 17.216], [1.996, 2.033, 17.218], [6.008, 2.029, 17.215], [8.014, 2.033, 19.181], [6.01, 0.028, 19.204], [8.015, 6.046, 19.179], [6.008, 4.038, 19.189], [4.004, 2.034, 19.18], [1.997, 0.026, 19.193], [4.003, 6.046, 19.181], [1.999, 4.04, 19.206], [6.008, 2.044, 21.198], [3.995, 0.024, 21.171], [6.008, 6.035, 21.193], [4.006, 4.044, 21.171], [1.997, 2.028, 21.194], [8.022, 0.023, 21.174], [1.996, 6.054, 21.203], [8.01, 4.045, 21.165], [3.996, 2.034, 23.173], [2.002, 0.034, 23.207], [4.0, 6.043, 23.189], [1.992, 4.041, 23.161], [8.026, 2.038, 23.165], [6.005, 0.02, 23.128], [8.017, 6.04, 23.193], [6.014, 4.045, 23.194]]}, "structure_relaxed_in_r2scan": {"lattice_angstrom": [[8.024, 0.0, 0.0], [0.0, 8.024, 0.0], [2.067, 2.01, 39.43]], "species": ["Al", "Al", "Al", "Al", "Al", "Al", "Al", "Al", "Al", "Al", "Al", "Al", "Al", "In", "In", "Al", "In", "In", "In", "P", "P", "P", "P", "Al", "Al", "Al", "Al", "P", "P", "P", "P", "In", "In", "In", "In", "P", "P", "P", "P", "Al", "Al", "Al", "Al", "P", "P", "P", "P", "In", "In", "In", "In", "P", "P", "P", "P", "Al", "Al", "Al", "Al", "P", "P", "P", "P", "In", "In", "In", "In", "P", "P", "P", "P", "Al", "Al", "Al", "Al", "P", "P", "P", "P", "In", "In", "In", "In", "Al", "Al", "Al", "Al", "Al", "Al", "Al", "Al", "Al", "Al", "Al", "Al", "Al", "Al", "Al", "Al", "Al", "Al", "Al", "Al", "Al", "Al", "Al", "Al", "Al", "Al", "Al", "Al", "Al", "Al", "Al", "Al", "Al", "Al", "Al", "Al", "Al", "Al", "Al", "Al"], "cartesian_positions_angstrom": [[5.95, 6.034, -14.113], [1.932, 6.031, -14.099], [3.945, 8.018, -14.098], [1.895, 2.015, -14.088], [5.988, 2.013, -14.069], [3.943, 4.043, -14.036], [7.936, 3.999, -14.026], [7.943, 0.096, -13.998], [3.95, 1.948, -12.191], [3.974, 6.073, -12.095], [7.928, 6.128, -12.084], [1.941, 8.03, -12.082], [5.942, 7.994, -12.019], [1.823, 3.946, -11.789], [6.033, 3.969, -11.725], [6.023, 6.24, -9.864], [2.033, 1.717, -9.832], [5.976, 1.679, -9.823], [1.985, 6.266, -9.817], [7.898, 6.056, -8.34], [4.123, 6.048, -8.357], [8.015, 1.986, -8.316], [4.007, 1.976, -8.241], [8.003, 4.032, -7.033], [4.022, 4.036, -7.02], [8.003, -0.003, -6.977], [4.021, 8.0, -6.961], [6.017, 0.003, -5.666], [6.016, 4.01, -5.701], [1.997, -0.011, -5.692], [1.998, 4.023, -5.728], [6.018, 6.018, -4.14], [6.018, 2.006, -4.14], [2.006, 6.018, -4.14], [2.006, 2.006, -4.14], [0.0, 6.018, -2.588], [0.0, 2.006, -2.588], [4.012, 6.018, -2.588], [4.012, 2.006, -2.588], [0.0, 0.0, -1.294], [8.024, 4.012, -1.294], [4.012, 8.024, -1.294], [4.012, 4.012, -1.294], [6.018, 0.0, 0.0], [6.018, 4.012, 0.0], [2.006, 0.0, 0.0], [2.006, 4.012, 0.0], [6.018, 6.018, 1.552], [6.018, 2.006, 1.552], [2.006, 6.018, 1.552], [2.006, 2.006, 1.552], [0.0, 6.018, 3.104], [0.0, 2.006, 3.104], [4.012, 6.018, 3.104], [4.012, 2.006, 3.104], [0.0, 0.0, 4.398], [8.024, 4.012, 4.398], [4.012, 8.024, 4.398], [4.012, 4.012, 4.398], [6.018, 0.001, 5.696], [6.018, 4.013, 5.699], [2.006, 0.001, 5.696], [2.006, 4.013, 5.698], [2.005, 6.02, 7.249], [6.017, 6.02, 7.249], [2.005, 2.005, 7.248], [6.017, 2.005, 7.249], [4.011, 6.024, 8.8], [8.023, 2.003, 8.8], [4.01, 2.003, 8.799], [8.023, 6.023, 8.8], [4.011, 8.026, 10.109], [8.024, 8.025, 10.109], [8.021, 4.013, 10.093], [4.01, 4.012, 10.092], [2.004, 4.014, 11.397], [2.006, 8.027, 11.42], [6.018, 8.029, 11.416], [6.014, 4.013, 11.395], [2.005, 2.021, 13.027], [2.008, 6.011, 13.024], [6.023, 2.022, 13.027], [6.016, 6.014, 13.018], [4.016, 2.023, 15.146], [4.013, 6.053, 15.139], [8.012, 2.021, 15.143], [8.012, 6.052, 15.134], [1.998, 4.035, 15.269], [6.015, 4.035, 15.266], [2.001, 0.031, 15.277], [6.012, 0.025, 15.261], [8.018, 4.036, 17.194], [4.005, 0.02, 17.204], [8.018, 0.019, 17.202], [4.007, 4.035, 17.193], [1.998, 6.029, 17.233], [6.011, 6.042, 17.228], [1.997, 2.037, 17.236], [6.012, 2.028, 17.232], [8.023, 2.034, 19.202], [6.012, 0.022, 19.214], [8.019, 6.038, 19.207], [6.005, 4.035, 19.215], [3.998, 2.032, 19.203], [1.996, 0.023, 19.235], [4.002, 6.04, 19.207], [2.001, 4.037, 19.228], [6.009, 2.042, 21.333], [3.998, 0.021, 21.298], [6.009, 6.027, 21.31], [4.001, 4.031, 21.303], [1.997, 2.028, 21.324], [8.019, 0.021, 21.301], [1.995, 6.04, 21.324], [8.017, 4.032, 21.301], [3.994, 2.023, 23.337], [1.998, 0.04, 23.362], [4.002, 6.038, 23.347], [1.993, 4.025, 23.346], [8.02, 2.022, 23.336], [6.005, 0.017, 23.311], [8.008, 6.039, 23.348], [6.011, 4.031, 23.35]]}}, {"contact_face": "(100)", "contact_strains_percent": [0.5, 0.5], "area_angstrom2": 80.5, "formula": "Al84In21P40", "electron_barrier_eV": 1.08, "hole_barrier_eV": 1.15, "interface_energy_J_per_m2": 0.83, "rough_electron_barriers_at_the_semiconductors_upper_and_lower_faces_from_the_field_in_its_middle_eV": [1.02, 1.14], "k_mesh": [4, 4, 1], "largest_force_eV_per_angstrom": 0.109, "relaxation_settled": true, "thickest_mixed_layer_angstrom": 0.0, "contact_atoms": 64, "contact_atoms_over_3.6_angstrom_from_the_semiconductors": 44, "structure_from_the_learned_potential": {"lattice_angstrom": [[4.012, 8.024, 0.0], [-8.024, 4.012, 0.0], [-0.919, -1.721, 37.096]], "species": ["Al", "Al", "Al", "Al", "Al", "Al", "Al", "Al", "Al", "Al", "Al", "Al", "Al", "Al", "Al", "Al", "Al", "Al", "Al", "In", "In", "In", "In", "In", "In", "P", "P", "P", "P", "P", "Al", "Al", "Al", "Al", "Al", "P", "P", "P", "P", "P", "In", "In", "In", "In", "In", "P", "P", "P", "P", "P", "Al", "Al", "Al", "Al", "Al", "P", "P", "P", "P", "P", "In", "In", "In", "In", "In", "P", "P", "P", "P", "P", "Al", "Al", "Al", "Al", "Al", "P", "P", "P", "P", "P", "In", "In", "In", "In", "In", "P", "P", "P", "P", "P", "Al", "Al", "Al", "Al", "Al", "P", "P", "P", "P", "P", "Al", "Al", "Al", "Al", "Al", "Al", "Al", "Al", "Al", "Al", "Al", "Al", "Al", "Al", "Al", "Al", "Al", "Al", "Al", "Al", "Al", "Al", "Al", "Al", "Al", "Al", "Al", "Al", "Al", "Al", "Al", "Al", "Al", "Al", "Al", "Al", "Al", "Al", "Al", "Al", "Al", "Al", "Al", "Al", "Al"], "cartesian_positions_angstrom": [[-4.147, 8.69, -14.26], [-3.647, 11.538, -14.254], [-1.291, 8.27, -14.264], [-2.082, 2.706, -14.251], [1.525, 7.95, -14.252], [-4.912, 3.09, -14.246], [-1.708, 5.513, -14.204], [1.114, 5.133, -14.2], [0.741, 2.288, -14.189], [-4.554, 5.899, -14.19], [-2.486, 9.796, -12.38], [2.798, 6.378, -12.348], [-0.874, 1.094, -12.278], [0.341, 9.598, -12.279], [-0.493, 3.89, -12.28], [-3.328, 4.291, -12.265], [-3.012, 7.084, -12.24], [-5.754, 7.559, -12.125], [-6.1, 4.611, -12.14], [-0.076, 6.851, -11.865], [-1.988, 2.454, -9.982], [-2.079, 5.574, -9.89], [-1.999, 10.629, -9.844], [2.068, 5.424, -9.831], [-6.025, 6.05, -9.734], [0.0, 5.96, -8.348], [-3.989, 2.067, -8.349], [-3.985, 10.043, -8.295], [-0.072, 2.029, -8.268], [-3.978, 6.016, -8.223], [0.006, 8.028, -7.093], [-0.064, 0.008, -6.996], [-3.939, 8.049, -6.98], [0.006, 4.016, -6.959], [-4.017, 4.007, -6.949], [-6.056, 4.008, -5.702], [2.045, 4.017, -5.704], [1.96, 8.024, -5.708], [-2.003, 4.012, -5.673], [-1.947, 8.023, -5.705], [-2.006, 10.03, -4.14], [-6.018, 6.018, -4.14], [2.006, 6.018, -4.14], [-2.006, 2.006, -4.14], [-2.006, 6.018, -4.14], [0.0, 10.03, -2.588], [-4.012, 6.018, -2.588], [-4.012, 10.03, -2.588], [0.0, 2.006, -2.588], [0.0, 6.018, -2.588], [-4.012, 4.012, -1.294], [-4.012, 8.024, -1.294], [0.0, 0.0, -1.294], [0.0, 4.012, -1.294], [0.0, 8.024, -1.294], [-6.018, 4.012, 0.0], [2.006, 4.012, 0.0], [2.006, 8.024, 0.0], [-2.006, 4.012, 0.0], [-2.006, 8.024, 0.0], [-2.006, 10.03, 1.552], [-6.018, 6.018, 1.552], [2.006, 6.018, 1.552], [-2.006, 2.006, 1.552], [-2.006, 6.018, 1.552], [0.0, 10.03, 3.104], [-4.012, 6.018, 3.104], [-4.012, 10.03, 3.104], [0.0, 2.006, 3.104], [0.0, 6.018, 3.104], [-4.012, 4.012, 4.398], [-4.012, 8.024, 4.398], [0.0, 0.0, 4.398], [0.0, 4.012, 4.398], [0.0, 8.024, 4.398], [-6.018, 3.998, 5.69], [2.008, 4.005, 5.699], [2.003, 8.012, 5.698], [-2.005, 4.016, 5.691], [-2.006, 8.016, 5.704], [-2.022, 2.008, 7.229], [-6.007, 6.001, 7.238], [-2.017, 10.026, 7.253], [2.0, 6.009, 7.256], [-2.004, 6.01, 7.26], [-0.006, 1.982, 8.757], [-4.015, 2.054, 8.807], [-4.015, 9.968, 8.818], [-0.002, 6.046, 8.822], [-4.013, 5.958, 8.823], [0.002, 3.988, 10.049], [3.997, 8.0, 10.051], [-0.002, 8.092, 10.098], [-4.006, 7.943, 10.119], [-4.005, 4.001, 10.192], [2.022, 8.07, 11.39], [-6.048, 7.923, 11.392], [-1.994, 8.009, 11.439], [-6.087, 3.996, 11.466], [-1.936, 3.989, 11.48], [1.751, 5.992, 12.556], [-1.312, 6.01, 12.689], [-2.527, 10.005, 12.722], [-6.565, 5.983, 12.832], [-1.481, 1.985, 12.828], [-4.558, 9.809, 14.679], [-5.368, 4.187, 14.805], [-2.662, 3.77, 14.793], [0.482, 6.203, 14.825], [-0.144, 0.538, 14.85], [0.121, 3.409, 14.866], [1.061, 8.997, 14.909], [-5.094, 6.989, 14.895], [-2.349, 6.583, 15.018], [-1.682, 9.394, 15.061], [2.226, 7.36, 16.81], [1.779, 4.616, 16.806], [-6.645, 5.79, 16.858], [-2.991, 11.015, 16.847], [-0.588, 7.745, 16.902], [-1.062, 4.973, 16.866], [-1.4, 2.174, 16.864], [-3.46, 8.256, 16.863], [-3.882, 5.377, 16.898], [-4.154, 2.597, 16.914], [0.594, 6.181, 18.856], [0.214, 3.383, 18.854], [-0.228, 0.576, 18.85], [-4.626, 9.811, 18.857], [-2.232, 6.592, 18.86], [-2.597, 3.79, 18.901], [1.002, 9.0, 18.878], [-5.031, 6.991, 18.862], [-5.442, 4.176, 18.88], [-1.813, 9.399, 18.857], [-0.995, 4.976, 20.875], [-1.402, 2.166, 20.879], [2.2, 7.393, 20.87], [1.806, 4.596, 20.863], [-3.832, 5.381, 20.872], [-4.214, 2.602, 20.894], [-0.616, 7.808, 20.849], [-6.648, 5.793, 20.873], [-3.016, 11.004, 20.861], [-3.423, 8.183, 20.859]]}, "structure_relaxed_in_r2scan": {"lattice_angstrom": [[4.012, 8.024, 0.0], [-8.024, 4.012, 0.0], [-0.916, -1.715, 37.035]], "species": ["Al", "Al", "Al", "Al", "Al", "Al", "Al", "Al", "Al", "Al", "Al", "Al", "Al", "Al", "Al", "Al", "Al", "Al", "Al", "In", "In", "In", "In", "In", "In", "P", "P", "P", "P", "P", "Al", "Al", "Al", "Al", "Al", "P", "P", "P", "P", "P", "In", "In", "In", "In", "In", "P", "P", "P", "P", "P", "Al", "Al", "Al", "Al", "Al", "P", "P", "P", "P", "P", "In", "In", "In", "In", "In", "P", "P", "P", "P", "P", "Al", "Al", "Al", "Al", "Al", "P", "P", "P", "P", "P", "In", "In", "In", "In", "In", "P", "P", "P", "P", "P", "Al", "Al", "Al", "Al", "Al", "P", "P", "P", "P", "P", "Al", "Al", "Al", "Al", "Al", "Al", "Al", "Al", "Al", "Al", "Al", "Al", "Al", "Al", "Al", "Al", "Al", "Al", "Al", "Al", "Al", "Al", "Al", "Al", "Al", "Al", "Al", "Al", "Al", "Al", "Al", "Al", "Al", "Al", "Al", "Al", "Al", "Al", "Al", "Al", "Al", "Al", "Al", "Al", "Al"], "cartesian_positions_angstrom": [[-4.155, 8.692, -14.234], [-3.667, 11.536, -14.229], [-1.307, 8.289, -14.244], [-2.078, 2.708, -14.212], [1.516, 7.942, -14.233], [-4.915, 3.101, -14.22], [-1.711, 5.514, -14.17], [1.1, 5.116, -14.184], [0.742, 2.291, -14.157], [-4.561, 5.901, -14.142], [-2.517, 9.824, -12.386], [2.775, 6.353, -12.349], [-0.865, 1.089, -12.282], [0.327, 9.6, -12.3], [-0.481, 3.886, -12.236], [-3.323, 4.288, -12.214], [-3.014, 7.116, -12.226], [-5.741, 7.558, -12.126], [-6.11, 4.618, -12.138], [-0.088, 6.848, -11.895], [-1.991, 2.397, -9.994], [-2.068, 5.614, -9.908], [-1.986, 10.519, -9.845], [2.048, 5.486, -9.837], [-6.016, 6.049, -9.753], [-0.007, 5.956, -8.341], [-3.98, 2.058, -8.345], [-3.989, 10.038, -8.301], [-0.063, 2.03, -8.284], [-3.98, 6.012, -8.234], [0.007, 8.02, -7.077], [-0.054, 0.006, -7.002], [-3.948, 8.044, -6.981], [0.007, 4.01, -6.961], [-4.02, 4.004, -6.956], [-6.054, 4.011, -5.7], [2.04, 4.015, -5.699], [1.969, 8.025, -5.706], [-2.006, 4.012, -5.674], [-1.953, 8.023, -5.702], [-2.006, 10.03, -4.14], [-6.018, 6.018, -4.14], [2.006, 6.018, -4.14], [-2.006, 2.006, -4.14], [-2.006, 6.018, -4.14], [0.0, 10.03, -2.588], [-4.012, 6.018, -2.588], [-4.012, 10.03, -2.588], [0.0, 2.006, -2.588], [0.0, 6.018, -2.588], [-4.012, 4.012, -1.294], [-4.012, 8.024, -1.294], [0.0, 0.0, -1.294], [0.0, 4.012, -1.294], [0.0, 8.024, -1.294], [-6.018, 4.012, 0.0], [2.006, 4.012, 0.0], [2.006, 8.024, 0.0], [-2.006, 4.012, 0.0], [-2.006, 8.024, 0.0], [-2.006, 10.03, 1.552], [-6.018, 6.018, 1.552], [2.006, 6.018, 1.552], [-2.006, 2.006, 1.552], [-2.006, 6.018, 1.552], [0.0, 10.03, 3.104], [-4.012, 6.018, 3.104], [-4.012, 10.03, 3.104], [0.0, 2.006, 3.104], [0.0, 6.018, 3.104], [-4.012, 4.012, 4.398], [-4.012, 8.024, 4.398], [0.0, 0.0, 4.398], [0.0, 4.012, 4.398], [0.0, 8.024, 4.398], [-6.019, 3.995, 5.693], [2.008, 4.009, 5.699], [2.003, 8.018, 5.7], [-2.007, 4.015, 5.692], [-2.007, 8.018, 5.706], [-2.025, 2.01, 7.238], [-6.011, 6.001, 7.233], [-2.018, 10.024, 7.262], [2.003, 6.012, 7.258], [-2.007, 6.009, 7.258], [-0.005, 1.998, 8.757], [-4.02, 2.039, 8.819], [-4.02, 9.976, 8.825], [-0.005, 6.048, 8.815], [-4.02, 5.95, 8.812], [-0.001, 4.003, 10.043], [3.996, 8.016, 10.05], [-0.013, 8.076, 10.107], [-4.024, 7.933, 10.106], [-4.028, 3.996, 10.187], [2.018, 8.087, 11.388], [-6.061, 7.933, 11.387], [-2.018, 8.0, 11.434], [-6.103, 4.004, 11.477], [-1.943, 3.98, 11.465], [2.194, 6.002, 12.557], [-1.503, 5.998, 12.706], [-2.675, 10.0, 12.679], [-6.517, 5.99, 12.844], [-1.52, 1.999, 12.848], [-4.533, 9.79, 14.81], [-5.404, 4.175, 14.888], [-2.641, 3.773, 14.892], [0.53, 6.186, 14.709], [-0.168, 0.582, 14.878], [0.148, 3.415, 14.855], [1.038, 8.995, 14.911], [-5.065, 6.979, 14.931], [-2.302, 6.601, 15.059], [-1.729, 9.407, 15.027], [2.207, 7.373, 16.798], [1.78, 4.626, 16.799], [-6.642, 5.814, 16.873], [-2.997, 11.021, 16.868], [-0.573, 7.762, 16.855], [-1.023, 4.976, 16.866], [-1.402, 2.175, 16.868], [-3.445, 8.241, 16.88], [-3.858, 5.382, 16.895], [-4.176, 2.582, 16.899], [0.602, 6.187, 18.852], [0.21, 3.398, 18.859], [-0.222, 0.576, 18.849], [-4.633, 9.802, 18.858], [-2.22, 6.613, 18.862], [-2.599, 3.797, 18.871], [1.002, 9.006, 18.858], [-5.041, 7.006, 18.871], [-5.433, 4.176, 18.878], [-1.813, 9.391, 18.865], [-0.994, 4.978, 20.854], [-1.408, 2.18, 20.868], [2.208, 7.408, 20.826], [1.822, 4.59, 20.821], [-3.819, 5.379, 20.84], [-4.217, 2.593, 20.878], [-0.612, 7.806, 20.83], [-6.639, 5.791, 20.859], [-3.013, 11.021, 20.841], [-3.428, 8.2, 20.82]]}}, {"contact_face": "(111)", "contact_strains_percent": [0.5, -3.3], "area_angstrom2": 80.5, "formula": "Al83In20P40", "electron_barrier_eV": 1.02, "hole_barrier_eV": 1.21, "interface_energy_J_per_m2": 0.74, "k_mesh": [6, 2, 1], "largest_force_eV_per_angstrom": 0.058, "relaxation_settled": true, "thickest_mixed_layer_angstrom": 0.0, "contact_atoms": 63, "contact_atoms_over_3.6_angstrom_from_the_semiconductors": 41, "structure_from_the_learned_potential": {"lattice_angstrom": [[4.012, 4.012, 0.0], [-12.035, 8.024, 0.0], [2.997, -2.528, 36.281]], "species": ["Al", "Al", "Al", "Al", "Al", "Al", "Al", "Al", "Al", "Al", "Al", "Al", "Al", "Al", "Al", "Al", "Al", "Al", "Al", "In", "In", "In", "In", "Al", "Al", "Al", "In", "P", "P", "P", "P", "P", "Al", "Al", "Al", "Al", "Al", "P", "P", "P", "P", "P", "In", "In", "In", "In", "In", "P", "P", "P", "P", "P", "Al", "Al", "Al", "Al", "Al", "P", "P", "P", "P", "P", "In", "In", "In", "In", "In", "P", "P", "P", "P", "P", "Al", "Al", "Al", "Al", "Al", "P", "P", "P", "P", "P", "In", "In", "In", "In", "In", "P", "P", "P", "P", "P", "Al", "Al", "Al", "Al", "Al", "P", "P", "P", "P", "P", "Al", "Al", "Al", "Al", "Al", "Al", "Al", "Al", "Al", "Al", "Al", "Al", "Al", "Al", "Al", "Al", "Al", "Al", "Al", "Al", "Al", "Al", "Al", "Al", "Al", "Al", "Al", "Al", "Al", "Al", "Al", "Al", "Al", "Al", "Al", "Al", "Al", "Al", "Al", "Al", "Al"], "cartesian_positions_angstrom": [[2.628, 3.132, -14.383], [-0.029, 3.802, -14.372], [-6.071, 7.824, -14.275], [-8.769, 8.477, -14.296], [0.622, 1.114, -14.341], [-2.696, 4.476, -14.303], [-0.694, 6.467, -14.314], [-2.045, 1.778, -14.325], [-8.077, 5.816, -14.253], [-5.398, 5.154, -14.288], [-3.373, 7.167, -14.264], [-6.732, 10.502, -14.262], [-8.416, 10.096, -12.064], [-0.477, 2.263, -12.074], [-3.792, 5.595, -12.012], [-3.121, 2.886, -11.999], [1.627, 4.024, -11.991], [-1.105, 4.946, -11.949], [-1.793, 7.719, -11.953], [-7.592, 7.299, -11.723], [-4.756, 8.328, -11.691], [-10.622, 8.214, -11.492], [-6.031, 5.496, -9.799], [-6.034, 10.03, -9.793], [2.022, 2.445, -9.708], [-1.995, 6.285, -9.693], [-2.011, 1.469, -9.65], [-8.005, 10.039, -8.393], [-3.954, 6.033, -8.323], [-8.137, 6.016, -8.303], [0.12, 2.036, -8.294], [-0.091, 6.038, -8.264], [-8.034, 8.038, -7.03], [-11.972, 8.024, -7.014], [-4.051, 8.033, -6.988], [-3.987, 4.041, -6.984], [-0.019, 4.026, -6.967], [-10.004, 8.022, -5.69], [-2.012, 8.035, -5.717], [-6.046, 8.017, -5.702], [2.037, 4.018, -5.727], [-2.007, 4.004, -5.673], [-6.018, 10.03, -4.14], [-2.006, 6.018, -4.14], [-6.018, 6.018, -4.14], [2.006, 2.006, -4.14], [-2.006, 2.006, -4.14], [-8.024, 6.018, -2.588], [0.0, 6.018, -2.588], [-4.012, 6.018, -2.588], [-8.024, 10.03, -2.588], [0.0, 2.006, -2.588], [-8.024, 8.024, -1.294], [-4.012, 4.012, -1.294], [-4.012, 8.024, -1.294], [0.0, 0.0, -1.294], [0.0, 4.012, -1.294], [-10.03, 8.024, 0.0], [-2.006, 8.024, 0.0], [-6.018, 8.024, 0.0], [2.006, 4.012, 0.0], [-2.006, 4.012, 0.0], [-6.018, 10.03, 1.552], [-2.006, 6.018, 1.552], [-6.018, 6.018, 1.552], [2.006, 2.006, 1.552], [-2.006, 2.006, 1.552], [-8.024, 6.018, 3.104], [0.0, 6.018, 3.104], [-4.012, 6.018, 3.104], [-8.024, 10.03, 3.104], [0.0, 2.006, 3.104], [-8.024, 8.024, 4.398], [-4.012, 4.012, 4.398], [-4.012, 8.024, 4.398], [0.0, 0.0, 4.398], [0.0, 4.012, 4.398], [-10.029, 8.013, 5.686], [-2.009, 8.012, 5.696], [-6.014, 8.0, 5.7], [2.003, 4.025, 5.697], [-2.004, 4.015, 5.694], [1.981, 2.003, 7.22], [-5.995, 10.018, 7.232], [-2.005, 2.022, 7.253], [-2.013, 6.014, 7.256], [-6.031, 5.994, 7.259], [-8.03, 10.017, 8.732], [-0.001, 6.047, 8.811], [-4.02, 5.971, 8.817], [0.001, 2.018, 8.817], [-8.026, 5.986, 8.838], [-8.038, 11.992, 10.047], [-8.024, 8.054, 10.067], [0.03, 4.054, 10.101], [-4.049, 7.958, 10.121], [-4.014, 4.002, 10.164], [-10.049, 8.012, 11.339], [2.042, 4.018, 11.432], [-1.952, 4.003, 11.455], [-6.062, 7.988, 11.451], [-2.053, 7.982, 11.472], [-5.558, 10.055, 12.616], [1.539, 1.97, 12.606], [-6.764, 5.992, 12.66], [-1.288, 1.98, 12.664], [-1.953, 5.986, 12.843], [-8.31, 6.592, 14.889], [-9.069, 9.255, 14.855], [-7.048, 11.256, 14.868], [0.255, 1.901, 14.908], [2.286, 3.884, 14.897], [-0.378, 4.606, 14.935], [-6.374, 8.601, 14.907], [-3.693, 7.892, 15.022], [-1.0, 7.255, 15.048], [-3.115, 5.203, 15.046], [-2.376, 2.575, 15.055], [-5.691, 5.917, 15.057], [-4.825, 9.066, 17.276], [-6.162, 4.372, 17.351], [-6.831, 7.053, 17.307], [-4.146, 6.38, 17.361], [-1.484, 5.708, 17.289], [1.196, 5.026, 17.302], [-0.152, 0.358, 17.27], [-3.487, 3.7, 17.41], [-0.804, 3.037, 17.318], [1.86, 2.361, 17.245], [-7.492, 9.721, 17.21], [-9.512, 7.724, 17.219], [-5.28, 7.506, 19.636], [-2.606, 6.835, 19.669], [-7.297, 5.499, 19.626], [-4.619, 4.828, 19.69], [-1.929, 4.172, 19.675], [0.73, 3.493, 19.672], [-8.637, 10.855, 19.578], [0.061, 6.157, 19.648], [-1.273, 1.493, 19.631], [-10.639, 8.837, 19.613], [-7.971, 8.178, 19.607], [-5.963, 10.187, 19.568]]}, "structure_relaxed_in_r2scan": {"lattice_angstrom": [[4.012, 4.012, 0.0], [-12.035, 8.024, 0.0], [3.038, -2.609, 36.234]], "species": ["Al", "Al", "Al", "Al", "Al", "Al", "Al", "Al", "Al", "Al", "Al", "Al", "Al", "Al", "Al", "Al", "Al", "Al", "Al", "In", "In", "In", "In", "Al", "Al", "Al", "In", "P", "P", "P", "P", "P", "Al", "Al", "Al", "Al", "Al", "P", "P", "P", "P", "P", "In", "In", "In", "In", "In", "P", "P", "P", "P", "P", "Al", "Al", "Al", "Al", "Al", "P", "P", "P", "P", "P", "In", "In", "In", "In", "In", "P", "P", "P", "P", "P", "Al", "Al", "Al", "Al", "Al", "P", "P", "P", "P", "P", "In", "In", "In", "In", "In", "P", "P", "P", "P", "P", "Al", "Al", "Al", "Al", "Al", "P", "P", "P", "P", "P", "Al", "Al", "Al", "Al", "Al", "Al", "Al", "Al", "Al", "Al", "Al", "Al", "Al", "Al", "Al", "Al", "Al", "Al", "Al", "Al", "Al", "Al", "Al", "Al", "Al", "Al", "Al", "Al", "Al", "Al", "Al", "Al", "Al", "Al", "Al", "Al", "Al", "Al", "Al", "Al", "Al"], "cartesian_positions_angstrom": [[2.624, 3.133, -14.384], [-0.038, 3.825, -14.34], [-6.064, 7.823, -14.259], [-8.756, 8.475, -14.274], [0.638, 1.098, -14.317], [-2.699, 4.497, -14.289], [-0.71, 6.487, -14.28], [-2.048, 1.783, -14.314], [-8.08, 5.801, -14.263], [-5.406, 5.174, -14.226], [-3.394, 7.179, -14.221], [-6.735, 10.485, -14.255], [-8.491, 10.119, -12.095], [-0.476, 2.213, -12.077], [-3.781, 5.558, -11.972], [-3.125, 2.852, -12.018], [1.602, 4.088, -11.998], [-1.096, 4.88, -11.947], [-1.8, 7.673, -11.928], [-7.676, 7.29, -11.769], [-4.798, 8.282, -11.633], [-10.64, 8.139, -11.487], [-6.016, 5.576, -9.845], [-5.996, 10.037, -9.743], [2.034, 2.44, -9.739], [-2.013, 6.216, -9.691], [-1.994, 1.502, -9.639], [-8.005, 10.038, -8.396], [-3.951, 6.025, -8.307], [-8.095, 6.006, -8.287], [0.139, 2.038, -8.297], [-0.093, 6.036, -8.269], [-8.027, 8.036, -7.026], [-11.966, 8.019, -7.019], [-4.043, 8.029, -6.976], [-3.989, 4.034, -6.977], [-0.015, 4.022, -6.968], [-10.002, 8.023, -5.688], [-2.008, 8.032, -5.704], [-6.042, 8.022, -5.692], [2.04, 4.022, -5.725], [-2.004, 4.004, -5.671], [-6.018, 10.03, -4.14], [-2.006, 6.018, -4.14], [-6.018, 6.018, -4.14], [2.006, 2.006, -4.14], [-2.006, 2.006, -4.14], [-8.024, 6.018, -2.588], [0.0, 6.018, -2.588], [-4.012, 6.018, -2.588], [-8.024, 10.03, -2.588], [0.0, 2.006, -2.588], [-8.024, 8.024, -1.294], [-4.012, 4.012, -1.294], [-4.012, 8.024, -1.294], [0.0, 0.0, -1.294], [0.0, 4.012, -1.294], [-10.03, 8.024, 0.0], [-2.006, 8.024, 0.0], [-6.018, 8.024, 0.0], [2.006, 4.012, 0.0], [-2.006, 4.012, 0.0], [-6.018, 10.03, 1.552], [-2.006, 6.018, 1.552], [-6.018, 6.018, 1.552], [2.006, 2.006, 1.552], [-2.006, 2.006, 1.552], [-8.024, 6.018, 3.104], [0.0, 6.018, 3.104], [-4.012, 6.018, 3.104], [-8.024, 10.03, 3.104], [0.0, 2.006, 3.104], [-8.024, 8.024, 4.398], [-4.012, 4.012, 4.398], [-4.012, 8.024, 4.398], [0.0, 0.0, 4.398], [0.0, 4.012, 4.398], [-10.029, 8.016, 5.688], [-2.01, 8.017, 5.697], [-6.016, 8.004, 5.703], [2.004, 4.025, 5.698], [-2.003, 4.016, 5.696], [1.983, 2.005, 7.227], [-5.994, 10.02, 7.238], [-1.995, 2.021, 7.259], [-2.008, 6.016, 7.256], [-6.033, 5.996, 7.268], [-8.029, 10.022, 8.741], [0.003, 6.046, 8.806], [-4.016, 5.976, 8.811], [0.009, 2.017, 8.825], [-8.032, 5.994, 8.843], [-8.029, 11.993, 10.06], [-8.03, 8.06, 10.076], [0.026, 4.057, 10.098], [-4.037, 7.959, 10.115], [-4.007, 4.004, 10.153], [-10.048, 8.022, 11.367], [2.037, 4.031, 11.426], [-1.949, 4.01, 11.453], [-6.056, 7.999, 11.436], [-2.042, 7.995, 11.458], [-5.548, 10.041, 12.614], [1.539, 2.003, 12.612], [-6.742, 6.001, 12.644], [-1.315, 1.991, 12.666], [-1.988, 6.002, 12.81], [-8.326, 6.618, 14.916], [-9.071, 9.301, 14.903], [-7.062, 11.285, 14.905], [0.258, 1.93, 14.922], [2.279, 3.917, 14.901], [-0.398, 4.632, 14.957], [-6.373, 8.621, 14.911], [-3.696, 7.928, 14.968], [-1.022, 7.286, 15.04], [-3.103, 5.245, 15.04], [-2.41, 2.596, 15.066], [-5.682, 5.944, 15.064], [-4.819, 9.065, 17.264], [-6.172, 4.357, 17.327], [-6.842, 7.053, 17.288], [-4.144, 6.396, 17.325], [-1.484, 5.693, 17.312], [1.212, 5.021, 17.314], [-0.145, 0.364, 17.281], [-3.486, 3.698, 17.388], [-0.8, 3.022, 17.327], [1.864, 2.363, 17.237], [-7.478, 9.727, 17.225], [-9.509, 7.71, 17.24], [-5.253, 7.476, 19.601], [-2.586, 6.81, 19.609], [-7.279, 5.456, 19.597], [-4.605, 4.809, 19.662], [-1.917, 4.144, 19.668], [0.751, 3.466, 19.674], [-8.604, 10.832, 19.576], [0.093, 6.131, 19.657], [-1.255, 1.471, 19.664], [-10.626, 8.806, 19.594], [-7.958, 8.153, 19.57], [-5.943, 10.161, 19.542]]}}, {"contact_face": "(110)", "contact_strains_percent": [0.5, -5.3], "area_angstrom2": 64.4, "formula": "Al63In16P32", "electron_barrier_eV": 1.14, "hole_barrier_eV": 1.09, "interface_energy_J_per_m2": 0.86, "rough_electron_barriers_at_the_semiconductors_upper_and_lower_faces_from_the_field_in_its_middle_eV": [1.02, 1.25], "k_mesh": [6, 2, 1], "largest_force_eV_per_angstrom": 0.057, "relaxation_settled": true, "thickest_mixed_layer_angstrom": 0.0, "contact_atoms": 47, "contact_atoms_over_3.6_angstrom_from_the_semiconductors": 30, "structure_from_the_learned_potential": {"lattice_angstrom": [[4.012, 4.012, 0.0], [-8.024, 8.024, 0.0], [2.404, -4.517, 35.712]], "species": ["Al", "Al", "Al", "Al", "Al", "Al", "Al", "Al", "Al", "Al", "Al", "Al", "Al", "In", "In", "In", "In", "Al", "Al", "P", "P", "P", "P", "Al", "Al", "Al", "Al", "P", "P", "P", "P", "In", "In", "In", "In", "P", "P", "P", "P", "Al", "Al", "Al", "Al", "P", "P", "P", "P", "In", "In", "In", "In", "P", "P", "P", "P", "Al", "Al", "Al", "Al", "P", "P", "P", "P", "In", "In", "In", "In", "P", "P", "P", "P", "Al", "Al", "Al", "Al", "P", "P", "P", "P", "Al", "Al", "Al", "Al", "Al", "Al", "Al", "Al", "Al", "Al", "Al", "Al", "Al", "Al", "Al", "Al", "Al", "Al", "Al", "Al", "Al", "Al", "Al", "Al", "Al", "Al", "Al", "Al", "Al", "Al", "Al", "Al"], "cartesian_positions_angstrom": [[2.004, 4.027, -14.445], [0.003, 2.023, -14.378], [-0.727, 6.773, -14.259], [-3.284, 9.31, -14.21], [-5.25, 7.251, -14.215], [-2.787, 4.819, -14.253], [-3.714, 11.73, -12.977], [-0.318, 4.365, -12.992], [-5.704, 9.71, -12.97], [-2.325, 2.361, -12.987], [-1.057, 8.998, -12.53], [-2.947, 7.066, -12.543], [1.986, 4.027, -11.658], [-5.491, 7.505, -11.206], [-2.552, 4.55, -11.209], [-5.955, 10.015, -9.837], [1.948, 6.057, -9.839], [-1.927, 9.349, -9.55], [-2.08, 6.704, -9.543], [-0.114, 6.036, -8.314], [-3.893, 10.025, -8.317], [0.001, 2.014, -8.316], [-4.012, 6.023, -8.268], [-8.006, 8.025, -7.016], [-0.011, 4.025, -7.015], [-3.977, 4.014, -6.974], [-4.041, 8.035, -6.977], [-2.003, 8.024, -5.7], [-6.036, 8.034, -5.679], [2.01, 4.012, -5.724], [-1.981, 4.001, -5.678], [-2.006, 6.018, -4.14], [-2.006, 10.03, -4.14], [2.006, 2.006, -4.14], [2.006, 6.018, -4.14], [0.0, 6.018, -2.588], [-4.012, 6.018, -2.588], [-4.012, 10.03, -2.588], [0.0, 2.006, -2.588], [0.0, 8.024, -1.294], [-4.012, 8.024, -1.294], [0.0, 0.0, -1.294], [0.0, 4.012, -1.294], [-2.006, 8.024, 0.0], [-6.018, 8.024, 0.0], [2.006, 4.012, 0.0], [-2.006, 4.012, 0.0], [-2.006, 6.018, 1.552], [-2.006, 10.03, 1.552], [2.006, 2.006, 1.552], [2.006, 6.018, 1.552], [0.0, 6.018, 3.104], [-4.012, 6.018, 3.104], [-4.012, 10.03, 3.104], [0.0, 2.006, 3.104], [0.0, 8.024, 4.398], [-4.012, 8.024, 4.398], [0.0, 0.0, 4.398], [0.0, 4.012, 4.398], [-2.007, 8.023, 5.695], [-6.022, 8.02, 5.686], [2.006, 3.994, 5.7], [-2.001, 4.003, 5.702], [2.021, 6.004, 7.248], [-2.041, 10.035, 7.24], [-6.022, 10.009, 7.252], [-1.997, 6.018, 7.246], [0.012, 1.929, 8.826], [0.02, 6.008, 8.803], [-4.034, 6.06, 8.76], [-4.034, 10.016, 8.836], [0.027, 3.962, 10.064], [-4.042, 4.062, 10.037], [-4.024, 11.984, 10.183], [-4.02, 8.013, 10.13], [-2.0, 4.119, 11.281], [1.963, 3.987, 11.51], [-1.997, 7.999, 11.414], [-6.01, 7.929, 11.49], [1.298, 6.248, 12.487], [-1.344, 6.027, 12.659], [1.802, 1.893, 12.813], [-5.79, 5.903, 12.815], [-3.462, 5.222, 14.097], [-0.51, 2.393, 14.153], [-3.996, 9.862, 14.269], [1.498, 4.35, 14.278], [-1.011, 4.946, 15.308], [0.98, 6.863, 15.346], [1.764, 2.038, 15.656], [-1.659, 9.594, 15.565], [3.822, 4.144, 15.656], [-3.628, 7.539, 15.573], [-5.906, 7.801, 17.098], [-3.272, 5.168, 16.938], [-0.678, 2.597, 16.919], [-3.938, 9.849, 17.097], [-1.264, 7.212, 16.91], [1.367, 4.524, 16.999], [-1.567, 9.486, 18.54], [1.052, 6.87, 18.402], [3.709, 4.244, 18.443], [-3.558, 7.486, 18.475], [-0.962, 4.884, 18.413], [1.698, 2.2, 18.487], [-1.203, 7.134, 19.957], [1.375, 4.54, 19.907], [-3.988, 9.926, 19.919], [-3.215, 5.122, 19.944], [-0.637, 2.559, 19.919], [-6.003, 7.905, 19.93]]}, "structure_relaxed_in_r2scan": {"lattice_angstrom": [[4.012, 4.012, 0.0], [-8.024, 8.024, 0.0], [2.424, -4.493, 35.633]], "species": ["Al", "Al", "Al", "Al", "Al", "Al", "Al", "Al", "Al", "Al", "Al", "Al", "Al", "In", "In", "In", "In", "Al", "Al", "P", "P", "P", "P", "Al", "Al", "Al", "Al", "P", "P", "P", "P", "In", "In", "In", "In", "P", "P", "P", "P", "Al", "Al", "Al", "Al", "P", "P", "P", "P", "In", "In", "In", "In", "P", "P", "P", "P", "Al", "Al", "Al", "Al", "P", "P", "P", "P", "In", "In", "In", "In", "P", "P", "P", "P", "Al", "Al", "Al", "Al", "P", "P", "P", "P", "Al", "Al", "Al", "Al", "Al", "Al", "Al", "Al", "Al", "Al", "Al", "Al", "Al", "Al", "Al", "Al", "Al", "Al", "Al", "Al", "Al", "Al", "Al", "Al", "Al", "Al", "Al", "Al", "Al", "Al", "Al", "Al"], "cartesian_positions_angstrom": [[2.002, 4.01, -14.406], [-0.008, 2.001, -14.328], [-0.721, 6.735, -14.236], [-3.316, 9.332, -14.223], [-5.29, 7.268, -14.225], [-2.765, 4.765, -14.234], [-3.704, 11.725, -12.966], [-0.327, 4.349, -12.976], [-5.729, 9.702, -12.949], [-2.332, 2.349, -12.969], [-1.059, 8.969, -12.561], [-2.953, 7.066, -12.599], [1.994, 4.024, -11.653], [-5.482, 7.452, -11.221], [-2.539, 4.597, -11.224], [-5.924, 9.967, -9.85], [1.922, 6.068, -9.845], [-1.924, 9.342, -9.524], [-2.083, 6.695, -9.521], [-0.115, 6.044, -8.299], [-3.888, 10.029, -8.303], [0.007, 2.02, -8.348], [-4.013, 6.023, -8.253], [-8.008, 8.038, -7.021], [-0.004, 4.018, -7.02], [-3.973, 4.013, -6.962], [-4.047, 8.039, -6.968], [-2.005, 8.025, -5.693], [-6.039, 8.038, -5.677], [2.011, 4.014, -5.723], [-1.977, 4.003, -5.677], [-2.006, 6.018, -4.14], [-2.006, 10.03, -4.14], [2.006, 2.006, -4.14], [2.006, 6.018, -4.14], [0.0, 6.018, -2.588], [-4.012, 6.018, -2.588], [-4.012, 10.03, -2.588], [0.0, 2.006, -2.588], [0.0, 8.024, -1.294], [-4.012, 8.024, -1.294], [0.0, 0.0, -1.294], [0.0, 4.012, -1.294], [-2.006, 8.024, 0.0], [-6.018, 8.024, 0.0], [2.006, 4.012, 0.0], [-2.006, 4.012, 0.0], [-2.006, 6.018, 1.552], [-2.006, 10.03, 1.552], [2.006, 2.006, 1.552], [2.006, 6.018, 1.552], [0.0, 6.018, 3.104], [-4.012, 6.018, 3.104], [-4.012, 10.03, 3.104], [0.0, 2.006, 3.104], [0.0, 8.024, 4.398], [-4.012, 8.024, 4.398], [0.0, 0.0, 4.398], [0.0, 4.012, 4.398], [-2.007, 8.026, 5.7], [-6.022, 8.02, 5.689], [2.005, 3.995, 5.702], [-2.003, 4.005, 5.703], [2.014, 6.002, 7.248], [-2.039, 10.037, 7.248], [-6.02, 10.008, 7.257], [-2.002, 6.017, 7.249], [0.006, 1.923, 8.818], [0.013, 6.007, 8.8], [-4.036, 6.064, 8.771], [-4.032, 10.019, 8.84], [0.022, 3.953, 10.047], [-4.04, 4.058, 10.033], [-4.022, 11.985, 10.185], [-4.027, 8.022, 10.14], [-1.997, 4.098, 11.271], [1.947, 3.984, 11.488], [-1.994, 8.013, 11.413], [-6.015, 7.946, 11.518], [1.286, 6.222, 12.478], [-1.36, 6.014, 12.608], [1.792, 1.926, 12.82], [-5.8, 5.908, 12.815], [-3.423, 5.238, 14.141], [-0.543, 2.398, 14.193], [-3.991, 9.859, 14.29], [1.534, 4.359, 14.288], [-0.968, 4.93, 15.311], [1.003, 6.86, 15.355], [1.767, 2.084, 15.658], [-1.648, 9.576, 15.573], [3.818, 4.158, 15.66], [-3.636, 7.545, 15.638], [-5.94, 7.841, 17.093], [-3.26, 5.156, 16.962], [-0.652, 2.572, 16.974], [-3.944, 9.891, 17.113], [-1.246, 7.18, 16.927], [1.375, 4.533, 17.029], [-1.58, 9.512, 18.504], [1.074, 6.86, 18.404], [3.72, 4.239, 18.468], [-3.582, 7.507, 18.443], [-0.945, 4.868, 18.434], [1.724, 2.196, 18.515], [-1.224, 7.168, 19.846], [1.393, 4.533, 19.869], [-3.959, 9.93, 19.885], [-3.241, 5.134, 19.866], [-0.615, 2.56, 19.884], [-5.972, 7.888, 19.861]]}}], "notes_on_the_results": {"notes": ["along (001) this ordered alloy is a stack of pure planes, and the search tried only three of each face's four endings, so which parent compound's layer meets the contact, and a surplus of up to a plane, may come from that limit or from only a slight preference"]}, "run_times": ["structure search with the learned potential PET-MAD, 6 runs (111 to 145 atoms): 418 to 899 s each on 16 vCPUs (AMD EPYC, Intel Xeon).", "r²SCAN relaxation in our DFT code, 4 runs (111 to 145 atoms): 130 to 246 s each on 16 vCPUs (AMD EPYC, Intel Xeon).", "r²SCAN single point in our DFT code (123 atoms): 413 s on 16 vCPUs (AMD EPYC).", "r²SCAN single point in our DFT code, 3 runs (111 to 145 atoms): 102 to 168 s each on 16 vCPUs (AMD EPYC)."]}